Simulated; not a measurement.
{"formula": "Tl2AlF5", "space_group": "Cmcm", "property": "refractive index and optical absorption", "method": {"name": "r²SCAN by independent particles, moved to HSE06's gap, without excitons, local fields, phonons or spin–orbit coupling", "program": "dft", "known_error": "In our tests on 54 crystals with direct gaps over 1.2 eV, it missed the refractive index measured below the gap by 3% on average, while Abbe numbers were about a quarter too high, and absorption near the edge was often only half the measured."}, "notes": ["If p, d or f levels of Tl form a band edge, spin–orbit coupling mixes them, which can shrink the spread between polarisations.", "The onsets rest on HSE06's gap, which is too narrow in such halides, and leave out excitons, which lower a real edge and so take back part of that error. In our tests on five, that gap lay from 1.5 eV under the measured edge of absorption to 0.3 above it.", "In our tests on five halides of Tl or Pb, HSE06's gap with the coupling was 0.4 to 1.0 eV narrower than the measured one.", "The remaining notes are on the crystal's structure and ground state.", "Without spin–orbit coupling, the gap in r²SCAN of a halide of Tl or Pb is typically about 10% too narrow.", "With spin–orbit coupling a gap in r²SCAN is usually too narrow, so it needn't be nearer the real one than the gap without."], "caution": "Some of these results are doubtful; see the notes after them.", "values": {"refractive_index_at_long_wavelengths": 1.67, "electronic_permittivity": 2.79, "refractive_index_at_589_nm": 1.7, "refractive_index_at_589_nm_by_polarisation": {"along a": 1.68, "along b": 1.68, "along c": 1.73}, "birefringence_at_long_wavelengths": 0.043, "birefringence_at_589_nm": 0.05, "abbe_number": 32, "onset_of_direct_absorption_at_1_per_μm_eV": 5.09, "onset_above_band_gap_eV": 0.18, "onset_of_direct_absorption_at_10_per_μm_eV": 5.48, "direct_absorption_at_589_nm_per_μm": 0, "efficiency_of_an_ideal_solar_cell_0.5_μm_thick_by_direct_absorption_percent": 0.0}, "structure": {"cell": {"a": 8.831, "b": 8.832, "c": 7.456}, "sites": [["Tl", "8g", 0.2494, 0.2521, 0.25], ["Al", "4a", 0, 0, 0], ["F", "4c", 0, 0.0043, 0.25], ["F", "8e", 0.203, 0, 0], ["F", "8f", 0, 0.203, 0.5049]], "relaxed_in": "r²SCAN", "starting_structure": "a calculated one from the Materials Project"}, "ground_state": {"method": "r²SCAN", "program": "dft", "energy_above_hull_meV_per_atom": 12, "magnetic_order": "none"}, "notes_on_the_results": {"notes": ["Every transition is moved up by 0.60 eV, which makes the least direct gap 5.07 eV, as in HSE06. The band gap in HSE06 is 4.91 eV, and without phonons nothing is absorbed between the two.", "The transition across r²SCAN's least direct gap, at Γ, is allowed: its Kane energy 2|p|²/m is 4.67 eV, as a mean over polarisations (0.00 along a, 0.00 along b and 14 along c).", "Some polarisation reaches 1 per μm at 5.07 eV, and at 5.21 eV all of them do, a spread of 0.14 eV. By axis, it is first reached at 5.21 eV along a, 5.21 eV along b and 5.07 eV along c.", "Up to 12 eV, the mean ε₂, smoothed, has peaks of 3.4 at 7.6 eV, 3.4 at 8.6 eV and 3.9 at 9.0 eV.", "Spin–orbit coupling, which is left out, narrows the band gap by 0.13 eV, and may move the onsets by as much.", "The remaining notes are on the crystal's structure and ground state.", "The crystal's structure is within 0.1 Å of space group P4/mmm."]}, "run_times": {"this_property": ["HSE06 single point with band energies (16 atoms, 3×3×3 k-mesh, bands at 4 k-points): 25 s on 16 vCPUs (AMD EPYC).", "r²SCAN single point with independent-particle optics, 2 runs (16 atoms, 72 k-points): 20 s (1 k-point for the optics, 32 empty bands) and 4.2 min (58 empty bands) on 4 vCPUs (AMD EPYC).", "Together these used 25 vCPU-minutes."]}}